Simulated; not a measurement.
{"formula": "Cu5Au2Zn", "space_group": "I4/mmm", "property": "Bader charges", "method": {"name": "r²SCAN, with Bader's analysis of the density", "program": "our DFT code", "known_error": "In our tests on over 100 crystals, our DFT code's and VASP's mean charges of an element differed by 0.01 e in the median, and by about 0.3 e at most, in perchlorates, where our DFT code's match a calculation with all the electrons."}, "notes": ["Sites are numbered by element in the order of the structure's list, and are given only where an element's atoms differ by 0.05 e or more.", "A Bader charge is not an oxidation state: in a salt it's usually smaller, and in an alloy it also counts how the atoms share the space.", "Our own script averages the atoms' charges, and gives any maximum of the density on a bond between two like atoms of a non-metal or metalloid to those atoms.", "Electrons between the atoms, as in an electride, count as an atom's unless the density has a maximum there.", "The values leave out spin–orbit coupling."], "caution": "The crystal's structure or ground state is in some doubt; see the notes after the results.", "values": {"mean_charges_e": {"Cu": 0.12, "Au": -0.45, "Zn": 0.29}, "charges_of_unlike_sites_e": {"Cu1": 0.04, "Cu2": 0.14}, "mean_basin_volumes_Å3": {"Cu": 11.5, "Au": 18.2, "Zn": 11.7}}, "structure": {"cell": {"a": 4.265, "c": 11.632}, "sites": [["Cu", "2a", 0, 0, 0], ["Cu", "8g", 0, 0.5, 0.1126], ["Au", "4e", 0, 0, 0.2489], ["Zn", "2b", 0, 0, 0.5]], "relaxed_in": "r²SCAN", "starting_structure": "a calculated one from the Alexandria database"}, "ground_state": {"method": "r²SCAN", "program": "our DFT code", "energy_above_hull_meV_per_atom": 35, "magnetic_order": "none"}, "notes_on_the_results": {"notes": ["The remaining notes are on the crystal's structure and ground state.", "The crystal's relaxation moved far from the starting structure."]}, "run_times": {"this_property": ["Our DFT code, r²SCAN single point with Bader charges (8 atoms, 864 k-points): 52 s on 4 vCPUs (Intel Xeon)."]}}